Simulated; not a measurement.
{"material": "amorphous SiO₂/largely crystalline HfO₂ with an oxide layer of 50% Ca and 50% Pb", "family": "dipole layers between amorphous silica and largely crystalline hafnia", "design": {"dopant": "Ca", "codopant": "Pb", "share": 50}, "added_cations_1e14_per_cm2": {"Ca": 3.63, "Pb": 3.63}, "method": "Learned potentials made this structure. NEP89 quenched the two films, and PET-MAD relaxed them, and then, with every mass set to 25 u, melted the middle of the stack at 5000 K, held it at 3200 K for 4.5 ps, cooled it to 1400 K in 9 ps and then to 100 K, and relaxed it. r²SCAN at 500 eV (PAW, Γ point, dipole correction) then relaxed it for up to 12 steps, towards 0.12 eV/Å. Atoms tagged 0 stayed where the potentials put them, and those tagged 2 moved as one body. The undoped stacks' and crystalline oxides' values were calculated beforehand in the DFT code, with the same PAW files. A threshold shift is the vacuum step of a blank, which is the same stack with a layer of HfO₂, less this stack's.", "check_against_measurements": "This method missed its check: for six elements, differences between mean shifts were 0.32 V off, where 0.25 was allowed and predicting no change gives 0.44. That supports a large change's direction, and not its size. The other quantities are unchecked. No measured shift was compared for Ca. No measured shift was compared for Pb.", "limits": "There is no silicon channel, gate metal or fixed charge, and the layer was put at the interface by hand. The potentials have no explicit long-range electrostatics. PET-MAD's energies favour large dipoles more than r²SCAN's do, so it probably exaggerates differences between layers. The slab's free faces can set its gap. The melt's height is fixed by an assumed volume for each oxide, which the added thickness mostly repeats.", "note": "This is one small glass. Its step scatters from glass to glass by 0.6 to 1.2 V, depending on the layer, so only the mean of many is a prediction. A state's shares are as the DFT code divides it among the atoms, and another division would give other shares.", "zero_of_the_shifts": "The blank only adds HfO₂ to HfO₂, which should shift nothing, yet its vacuum step lies 0.26 ± 0.05 V from that of the stack with no layer, for an unknown cause. So the zero of these shifts is unsure by about that much, and those from the blank were mostly more negative than the measured ones.", "threshold_shift_of_all_cells_V": {"mean": -0.841, "standard_error": 0.073, "cells": 128, "mean_from_the_stack_with_no_layer": -0.576}, "r2SCAN": {"vacuum_step_hafnia_less_silica_eV": -1.438, "slab_gap_eV": 3.659, "highest_filled_state_shares": {"O": 0.74, "Si": 0.03, "Hf": 0.01, "Ca": 0.0, "Pb": 0.22}, "lowest_empty_state_shares": {"O": 0.39, "Si": 0.04, "Hf": 0.02, "Ca": 0.08, "Pb": 0.47}, "threshold_shift_V": 0.67, "largest_force_left_eV_per_angstrom": 0.117, "dopants": {"Ca": {"effective_coordination_number": 5.37, "oxygen_bond_angstrom": 2.386, "share_of_its_oxygens_on_Si": 0.67, "share_of_its_oxygens_on_Hf": 0.57}, "Pb": {"effective_coordination_number": 3.78, "oxygen_bond_angstrom": 2.395, "share_of_its_oxygens_on_Si": 0.92, "share_of_its_oxygens_on_Hf": 0.17}}, "Si_O_Si_bridges": 38, "oxygens_on_one_Si": 20, "O_O_bonds": 0}, "structure_from_the_learned_potentials": {"cell_angstrom": [10.5, 10.5, 29.0], "elements": "O Si Si O O Si Si O O Si O O O O O O Si Si O O O O O Si O O O O O Si O O Si Si Si O O O O O Si O Si O O Si O Si O O O O O O Si Si Si O Si O Si O O O O O Si Si Si O O O O O Hf O O O O O Hf O Hf O Hf O O O O Hf O O O O O Hf O Hf Hf O Hf O O Hf Hf O O O O Hf O O Hf O O Hf Hf O Hf Hf O Hf Hf O O O Hf O O O O Hf O Hf O O Hf Hf O O O O O O Ca O O Pb O O Pb Pb O Ca O O Pb O Ca Ca", "tags": "1000100101101101111100110000111110100111001011001001100111001011001001112222122121212212112222211222212112121122122112121111112121122112221111111111111111111111", "positions_angstrom": [[9.4, 3.63, 10.029], [0.858, 0.258, 6.504], [0.683, 7.931, 6.156], [0.767, 7.976, 7.786], [4.953, 7.888, 16.324], [5.648, 7.048, 6.411], [1.409, 3.101, 6.569], [3.129, 9.642, 17.427], [6.904, 7.275, 5.358], [1.97, 2.766, 12.009], [10.179, 1.679, 14.583], [8.52, 2.298, 8.031], [0.422, 8.21, 12.409], [4.372, 5.199, 16.318], [2.857, 6.079, 7.876], [9.327, 10.318, 12.333], [4.028, 10.138, 9.749], [5.107, 6.437, 15.573], [8.476, 8.167, 11.134], [2.656, 9.193, 9.589], [10.346, 3.455, 6.311], [1.143, 9.414, 5.622], [4.904, 6.638, 13.985], [9.84, 9.034, 11.551], [4.306, 6.373, 5.755], [8.108, 4.556, 6.81], [7.948, 8.412, 7.443], [8.141, 2.042, 5.558], [10.438, 9.024, 14.894], [8.052, 2.826, 9.512], [0.728, 3.811, 11.979], [1.94, 2.016, 10.558], [0.201, 7.658, 13.989], [8.178, 8.204, 5.822], [7.39, 6.815, 16.968], [1.36, 10.481, 8.027], [1.685, 6.778, 5.628], [3.759, 1.102, 8.972], [5.757, 9.656, 9.278], [4.465, 10.377, 11.311], [8.206, 0.493, 6.112], [6.148, 6.028, 7.559], [3.252, 0.004, 16.028], [6.993, 0.261, 7.207], [1.237, 5.103, 9.744], [1.257, 1.938, 14.671], [1.627, 2.932, 8.156], [8.802, 3.104, 6.635], [10.394, 9.358, 10.052], [5.395, 8.51, 7.14], [6.852, 3.969, 9.061], [9.729, 5.892, 11.208], [3.682, 6.082, 10.474], [9.749, 0.4, 6.626], [2.838, 5.842, 6.282], [2.758, 2.379, 9.209], [8.313, 6.53, 10.731], [7.048, 6.152, 11.616], [6.639, 9.308, 7.875], [1.596, 1.596, 5.936], [0.031, 4.577, 10.714], [2.412, 4.269, 5.996], [7.854, 8.29, 16.63], [7.447, 1.778, 10.511], [9.667, 7.594, 5.633], [8.064, 9.692, 5.117], [2.815, 5.34, 9.355], [0.899, 9.18, 8.877], [7.376, 5.182, 8.127], [8.198, 6.197, 9.126], [3.45, 3.308, 12.295], [3.575, 3.814, 9.321], [4.517, 6.532, 22.072], [4.187, 8.281, 23.882], [3.038, 10.032, 23.456], [6.995, 4.782, 23.836], [5.897, 4.827, 20.135], [9.44, 8.285, 23.88], [7.038, 10.035, 21.877], [0.608, 3.037, 18.156], [0.374, 1.282, 22.35], [8.591, 6.113, 17.807], [5.631, 4.781, 22.358], [8.322, 8.327, 19.554], [3.041, 3.032, 23.454], [1.743, 4.787, 23.832], [0.706, 6.301, 18.214], [7.044, 6.526, 21.875], [3.522, 6.535, 18.342], [7.136, 9.932, 19.815], [4.514, 3.032, 22.063], [4.513, 10.035, 22.072], [9.765, 6.536, 22.067], [1.742, 1.282, 23.822], [9.439, 4.787, 23.883], [1.681, 10.036, 19.704], [3.101, 4.738, 19.965], [8.294, 6.532, 23.46], [5.629, 1.284, 22.361], [9.437, 1.278, 23.878], [8.292, 3.033, 23.465], [6.761, 6.073, 15.665], [1.789, 3.036, 21.87], [1.98, 2.946, 19.704], [4.531, 4.74, 18.495], [7.044, 3.033, 21.878], [3.083, 8.49, 19.782], [9.765, 3.036, 22.074], [0.643, 1.339, 20.26], [9.679, 1.367, 17.954], [9.758, 10.032, 22.062], [6.998, 8.282, 23.828], [9.922, 4.703, 18.64], [1.789, 10.029, 21.869], [1.793, 6.532, 21.87], [7.282, 3.033, 19.702], [7.364, 6.552, 19.854], [4.183, 1.287, 23.882], [4.517, 8.292, 18.376], [3.041, 6.531, 23.458], [3.11, 1.091, 19.618], [4.675, 1.451, 18.391], [1.997, 6.599, 19.752], [7.302, 9.841, 13.956], [0.627, 4.706, 20.254], [1.723, 3.426, 14.893], [0.38, 4.786, 22.355], [0.362, 10.242, 18.188], [1.746, 8.284, 23.827], [1.849, 1.53, 13.134], [0.639, 8.256, 20.214], [8.292, 10.031, 23.458], [6.995, 1.286, 23.837], [9.157, 10.469, 14.521], [5.816, 8.209, 20.209], [4.185, 4.778, 23.877], [0.378, 8.286, 22.352], [5.627, 8.283, 22.358], [8.454, 4.827, 20.074], [8.609, 3.179, 18.146], [1.68, 7.045, 14.325], [8.354, 1.02, 19.432], [5.796, 10.033, 18.285], [5.911, 1.336, 20.198], [6.362, 9.909, 16.005], [8.629, 0.518, 16.462], [1.915, 0.905, 15.765], [4.331, 1.232, 13.191], [3.672, 9.823, 14.603], [5.909, 3.071, 18.242], [3.304, 7.966, 12.992], [5.202, 4.58, 11.217], [9.427, 6.742, 14.135], [7.039, 10.363, 11.424], [3.402, 3.088, 18.14], [6.194, 6.639, 18.154], [1.946, 5.291, 15.941], [4.545, 0.988, 16.386], [7.361, 7.189, 13.639], [9.916, 8.231, 17.797]]}, "structure_after_r2SCAN": {"cell_angstrom": [10.5, 10.5, 29.0], "elements": "O Si Si O O Si Si O O Si O O O O O O Si Si O O O O O Si O O O O O Si O O Si Si Si O O O O O Si O Si O O Si O Si O O O O O O Si Si Si O Si O Si O O O O O Si Si Si O O O O O Hf O O O O O Hf O Hf O Hf O O O O Hf O O O O O Hf O Hf Hf O Hf O O Hf Hf O O O O Hf O O Hf O O Hf Hf O Hf Hf O Hf Hf O O O Hf O O O O Hf O Hf O O Hf Hf O O O O O O Ca O O Pb O O Pb Pb O Ca O O Pb O Ca Ca", "tags": "1000100101101101111100110000111110100111001011001001100111001011001001112222122121212212112222211222212112121122122112121111112121122112221111111111111111111111", "positions_angstrom": [[9.344, 3.599, 10.043], [0.858, 0.258, 6.504], [0.683, 7.931, 6.156], [0.767, 7.976, 7.786], [4.238, 7.479, 15.788], [5.648, 7.048, 6.411], [1.409, 3.101, 6.569], [2.51, 9.289, 16.853], [6.904, 7.275, 5.358], [1.706, 2.56, 11.96], [9.559, 1.597, 14.544], [8.52, 2.298, 8.031], [0.127, 8.175, 12.381], [3.562, 4.852, 15.864], [2.857, 6.079, 7.876], [9.041, 10.267, 12.256], [3.977, 10.127, 9.721], [4.349, 6.014, 15.053], [8.333, 8.147, 10.968], [2.606, 9.162, 9.578], [10.346, 3.455, 6.311], [1.143, 9.414, 5.622], [4.22, 6.167, 13.451], [9.638, 9.039, 11.451], [4.306, 6.373, 5.755], [8.108, 4.556, 6.81], [7.948, 8.412, 7.443], [8.141, 2.042, 5.558], [9.808, 8.813, 14.817], [7.998, 2.81, 9.5], [0.732, 3.867, 11.897], [1.775, 1.927, 10.463], [-0.133, 7.54, 13.914], [8.178, 8.204, 5.822], [6.529, 6.4, 16.531], [1.36, 10.481, 8.027], [1.685, 6.778, 5.628], [3.732, 1.105, 8.986], [5.708, 9.651, 9.251], [4.382, 10.301, 11.281], [8.206, 0.493, 6.112], [6.148, 6.028, 7.559], [2.654, -0.257, 15.541], [6.993, 0.261, 7.207], [1.106, 5.146, 9.639], [0.665, 1.712, 14.408], [1.627, 2.932, 8.156], [8.802, 3.104, 6.635], [10.366, 9.377, 10.038], [5.395, 8.51, 7.14], [6.852, 3.969, 9.061], [9.638, 5.88, 11.205], [3.473, 6.107, 10.531], [9.749, 0.4, 6.626], [2.838, 5.842, 6.282], [2.709, 2.367, 9.23], [8.225, 6.494, 10.691], [6.942, 6.108, 11.556], [6.639, 9.308, 7.875], [1.596, 1.596, 5.936], [-0.044, 4.589, 10.664], [2.412, 4.269, 5.996], [7.056, 7.816, 16.014], [7.38, 1.734, 10.457], [9.667, 7.594, 5.633], [8.064, 9.692, 5.117], [2.71, 5.333, 9.348], [0.899, 9.18, 8.877], [7.376, 5.182, 8.127], [8.207, 6.194, 9.09], [3.232, 2.896, 12.382], [3.477, 3.819, 9.436], [3.598, 6.196, 21.645], [3.268, 7.945, 23.456], [2.119, 9.696, 23.03], [6.076, 4.446, 23.41], [5.007, 4.524, 19.703], [8.521, 7.949, 23.454], [6.119, 9.699, 21.451], [-0.21, 2.736, 17.748], [-0.545, 0.946, 21.924], [7.722, 5.749, 17.397], [4.712, 4.445, 21.932], [7.438, 7.996, 19.049], [2.122, 2.695, 23.028], [0.824, 4.451, 23.406], [-0.172, 5.991, 17.812], [6.125, 6.19, 21.449], [2.65, 6.193, 17.871], [6.272, 9.586, 19.4], [3.595, 2.696, 21.637], [3.594, 9.698, 21.646], [8.846, 6.199, 21.641], [0.823, 0.946, 23.396], [8.52, 4.451, 23.457], [0.82, 9.674, 19.325], [2.225, 4.432, 19.527], [7.375, 6.196, 23.034], [4.71, 0.948, 21.935], [8.518, 0.942, 23.452], [7.373, 2.697, 23.039], [5.994, 5.593, 15.224], [0.87, 2.7, 21.444], [1.132, 2.638, 19.286], [3.673, 4.407, 18.052], [6.125, 2.696, 21.452], [2.212, 8.173, 19.242], [8.846, 2.7, 21.648], [-0.314, 1.024, 19.778], [8.944, 1.045, 17.79], [8.84, 9.696, 21.635], [6.079, 7.946, 23.402], [9.054, 4.378, 18.239], [0.87, 9.693, 21.443], [0.874, 6.195, 21.444], [6.417, 2.699, 19.3], [6.485, 6.224, 19.439], [3.264, 0.95, 23.456], [3.689, 7.93, 17.848], [2.122, 6.195, 23.032], [2.207, 0.743, 19.196], [3.826, 1.112, 18.012], [1.13, 6.286, 19.313], [6.851, 9.678, 13.679], [-0.254, 4.372, 19.841], [1.358, 3.093, 14.698], [-0.539, 4.45, 21.929], [-0.401, 9.862, 17.773], [0.826, 7.948, 23.401], [1.118, 1.34, 12.862], [-0.229, 7.915, 19.821], [7.373, 9.695, 23.032], [6.076, 0.95, 23.411], [8.628, 10.34, 14.387], [4.942, 7.862, 19.78], [3.266, 4.442, 23.451], [-0.541, 7.95, 21.926], [4.708, 7.947, 21.932], [7.574, 4.504, 19.674], [7.784, 2.813, 17.799], [1.376, 7.054, 14.245], [7.478, 0.708, 19.154], [5.001, 9.675, 17.844], [5.002, 0.994, 19.778], [5.672, 9.598, 15.608], [7.9, 0.135, 16.273], [1.256, 0.515, 15.355], [4.34, 1.128, 13.181], [3.278, 9.706, 14.137], [5.068, 2.741, 17.835], [2.814, 7.853, 12.546], [4.92, 4.68, 11.53], [9.226, 6.448, 14.055], [6.83, 10.306, 11.295], [2.566, 2.744, 17.76], [5.34, 6.301, 17.708], [1.128, 5.047, 15.558], [3.87, 0.778, 15.995], [7.155, 7.056, 13.623], [9.08, 7.927, 17.231]]}, "run_times": ["melt and quench of 2 cells with the learned potential PET-MAD, 64 runs (160 atoms): 2,418 to 5,605 s each on 4 vCPUs (AMD EPYC, Intel Xeon).", "r²SCAN relaxation, 128 runs (160 atoms): 101 to 1,026 s each on 16 vCPUs (AMD EPYC, Intel Xeon).", "HSE06 single point, 4 runs (160 atoms): 413 to 654 s each on 16 vCPUs (AMD EPYC)."]}